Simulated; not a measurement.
{"formula": "ScCoNiB2", "space_group": "I-4m2", "property": "optical response and colour of a metal", "method": {"name": "r²SCAN", "program": "dft", "known_error": "In our tests on 21 metals, its reflectance near 633 nm missed the measured one by 4 percentage points in the median, but by 19 to 28 in copper, TiN and AuAl₂, and in an earlier test by 38 in VN."}, "notes": ["The spectrum is that of independent particles, without local fields or spin–orbit coupling. The free electrons' damping isn't calculated, but taken as 0.1 eV. The transitions between bands are smeared by 0.1 eV, and their lifetimes, which would smooth peaks and dips, are left out.", "A reflectance is a flat surface's at normal incidence, and the colour is that of its mirror reflection in daylight. They and ε are means over polarisations. The film is free-standing and has that mean ε, and the sunlight is AM1.5G. The sphere is far smaller than the wavelength, and a value for a range is a mean over photon energy.", "The lowest plasmon is taken as the first energy at which ε₁ rises through zero with an ε₂ under 2, or under 5 if that zero is sharp. The strongest peak of energy loss can lie far higher. Over 8 eV ε₁ often grazes zero, so the plasmon can be many eV wide, and another zero could have counted. Its energy hasn't been tested against measurement."], "structure": {"cell": {"a": 3.432, "c": 8.522}, "sites": [["Sc", "2a", 0, 0, 0], ["Co", "2c", 0, 0.5, 0.25], ["Ni", "2d", 0, 0.5, 0.75], ["B", "4e", 0, 0, 0.3865]], "relaxed_in": "r²SCAN", "starting_structure": "a calculated one from the Alexandria database"}, "values": {"unscreened_plasma_energy_of_free_electrons_eV": 5.28, "least_unscreened_plasma_energy_over_polarisations_eV": 4.56, "polarisation_of_plasmon_and_onset": "along c", "lowest_plasmon_eV": 8.48, "interband_onset_eV": null, "reflectance_percent": {"450 nm": 51, "550 nm": 54, "633 nm": 62, "650 nm": 63}, "permittivity_at_633_nm": {"ε1": -8.5, "ε2": 19}, "interband_ε2": {"0.5 eV": 30, "0.75 eV": 39, "1 eV": 33, "1.25 eV": 30, "1.5 eV": 27, "2 eV": 17, "3 eV": 11, "5 eV": 7.1}, "plasmonic_quality_−ε1/ε2_at_633_nm": 0.46, "colour_CIELAB": {"L*": 79, "a*": 3, "b*": 4, "C*": 5}, "sunlight_absorbed_by_an_opaque_piece_percent": 38, "daylight_through_a_10_nm_film_percent": 27, "width_of_hyperbolic_range_eV": 0.0, "absorption_of_a_small_sphere_in_water_um2_per_um3": {"400 to 700 nm": 19, "700 to 1350 nm": 4.6}, "mean_interband_ε2_from_800_to_2500_nm": 33}, "ground_state": {"method": "r²SCAN", "program": "dft", "energy_above_hull_meV_per_atom": 0, "magnetic_order": "none"}, "notes_on_the_results": {"notes": ["The free electrons' plasma energy is 5.28 eV (4.6 across c and 6.5 along c). The plasmon is given for light polarised along c, where the crystal conducts best. That polarisation's ε₁ first rises through zero at 2.34 eV, but with an ε₂ of 11 that is too damped to count as a plasmon. The lowest zero that is sharp, or has little loss, is the plasmon at 8.48 eV.", "Up to 8 eV, the mean ε₂ of the transitions between bands has a local peak of 42 at 0.7 eV. For light polarised along c, the ε₂ of the transitions between bands is already over 1 at 0.3 eV, the lowest energy that is looked at, so no onset is given. A clear window, in which it stays under 1 just above the plasmon, is looked for only where the plasmon lies under 5 eV.", "At 633 nm, by axis, ε is −10 + 22i across c and −4.9 + 12i along c. Depending on the polarisation, it reflects 65% across c and 55% along c, a contrast of 10 points.", "The absorption of a small sphere of it in water has no strong, clear peak between 0.5 and 5 eV, but rises to 60 μm² per μm³ by 5 eV. The sphere's plasmon needs ε₁ near −3.5 and a small ε₂.", "From 2.34 eV to 3.26 eV, ε₁ is negative for one polarisation and positive for another, and that is the widest of several such stretches. But to count as hyperbolic it has to be larger in size than ε₂ in both, and no such range is 0.05 eV wide. Within that stretch it comes nearest at 3.04 eV, where ε is −2.4 + 9.9i across c and 2.4 + 12i along c."]}, "run_times": {"this_property": ["r²SCAN single point with independent-particle optics (5 atoms, 1,125 k-points, 60 bands, k·p interpolation between the k-points): 48 s on 4 vCPUs (AMD EPYC)."]}}